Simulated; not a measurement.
{"formula": "ZrS3", "space_group": "Pmmn", "property": "the optical frequencies, with the atoms that move in each", "method": {"name": "lattice dynamics at Γ, starting from the crystal as relaxed in RPBE", "program": "our DFT code", "run_in": "RPBE", "as_run": ["Our DFT code calculated the vibrations at Γ by perturbation theory in RPBE, for the relaxed crystal."], "in_general": "The harmonic frequencies at the zone centre of the primitive cell are calculated in the ground state's own method and magnetic order, for a metal or an insulator. They leave out the longitudinal shift, anharmonicity and the rest of the zone, so they can't show that a crystal is stable. Against 15 or more crystals' measurements, r²SCAN's and HSE06's highest frequency was typically 2 or 3% off, more if soft. Our DFT code gives the force constants, or VASP the forces on displaced atoms, from which our own scripts take them. The scripts impose the crystal's symmetry and the acoustic sum rule, and find the modes."}, "notes": ["Our DFT code calculated the vibrations at Γ by perturbation theory in RPBE, for the relaxed crystal."], "caution": "Some of these results are doubtful; see the notes after them.", "values": {"lowest_optical_vibration_at_Γ_in_cm⁻¹": 65, "highest_vibration_at_Γ_without_the_longitudinal_shift_in_cm⁻¹": 526}, "structure": {"origin_choice": 2, "cell": {"a": 3.679, "b": 5.295, "c": 10.745}, "sites": [["Zr", "2a", 0.25, 0.25, 0.129], ["S", "2b", 0.25, 0.75, 0.0452], ["S", "4e", 0.25, 0.5533, 0.7234]], "relaxed_in": "RPBE", "starting_structure": "a calculated one from the Materials Project"}, "notes_on_the_results": {"notes": ["Optical vibrations at Γ in cm⁻¹, each with the element that has the largest share of its kinetic energy: 65 (75% S), 85 (53% Zr), 87 (91% S), 101 (54% S), 122 (100% S), 126 (100% S), 127 (52% S), 202 (98% S), 203 (97% S), 212 (63% S), 217 (90% S), 219 (51% S), 257 (77% S), 262 (79% S), 264 (71% S), 270 (61% S), 274 (94% S), 297 (78% S), 333 (70% S), 524 (99% S), 526 (99% S). In a polar crystal these are the transverse frequencies.", "Each element's frequency in cm⁻¹, if one of its atoms moved in every primitive cell, all in step, with the other atoms held, as a root mean square over sites and directions: Zr 185 and S 258. That leaves out the forces between an atom and its own copies, the nearest 3.7 Å away, so an atom that moved alone could be far faster. The root mean square of all the frequencies at Γ, with the three acoustic ones as zero, is 242 cm⁻¹."], "on_the_method": {"caveats": ["Its layers, chains or molecules are all but unbound in this functional, so its volume probably depends on where the relaxation stopped."]}}, "run_times": {"this_calculation": ["Our DFT code, RPBE DFPT Γ-point phonons with their ground state (8 atoms, 96 k-points): 24 s on 16 vCPUs (AMD EPYC)."]}}